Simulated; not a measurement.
{"subject": "Diffusion of one O adatom on Mg(0001)", "series": ["Adatoms on Mg(0001), in which the adatom changes", "O adatoms on metals' close-packed faces, in which the substrate's metal changes"], "substrate": "The cell has Mg₆₄ and one adatom, in 12.71 × 12.71 Å at 60°, and is 23.2 Å high. It was cut from the hcp crystal (a = 3.177 Å in r²SCAN+rVV10, and r²SCAN+rVV10's c/a of 1.618), with close-packed rows along x, and its lowest 32 atoms are held. The clean slab was relaxed in each semilocal method, also from one random shake, which found nothing lower by over 0.02 eV. No other reconstruction was tried, whatever the real face does.", "method": {"r²SCAN+rVV10": "Plane-wave PAW in the DFT code, with a cutoff of 570 eV (the middle of a smooth one), 3 × 3 k-points centred on Γ, Gaussian smearing of 0.15 eV extrapolated to zero, and a dipole correction. Sites and saddles were run without spin, unless a test of each found a lower magnetic state. Each site and saddle is converged to 0.03 eV/Å on DFT's own forces, and each saddle's DFT curvature along its path is negative or nearly zero, unless a doubt says otherwise. Forces had an SCF tolerance of 1e-6 eV an atom, which is looser than the default. Each energy had the default, and the program's search for lower electronic states.", "PBEsol": "Converged in the same way at its own lattice constant (-0.0%), with a cutoff of 510 eV. Its points began at r²SCAN+rVV10's, and it had no search of its own for other sites or paths.", "RPBE": "Converged in the same way at its own lattice constant (+1.7%), with a cutoff of 510 eV. Its points began at r²SCAN+rVV10's, and it had no search of its own for other sites or paths.", "search": "The learned potential PET-MAD-S v1.6.0, corrected to this case's 9 r²SCAN+rVV10 points, proposed the structures. From 6 unlike places it found 2 sites and traced 2 paths between sites. Exchange with the surface's atoms isn't covered. Every energy here is DFT's, but which sites a saddle joins, and the stability of each point in other directions, rest on that corrected potential.", "left_out": "The energies have no zero-point or thermal part, and no spin–orbit coupling. The cell is neutral, and the surface has no defects but those named."}, "known_errors": ["Against 87 measured barriers on flat faces, mostly of metals, r²SCAN+rVV10's median error is 26% (0.08 eV), more often too high than too low, which misses our mark of 20%. Between cases that share an adatom or a substrate and differ by over 0.1 eV, it has the right order in 169 of 186 pairs, with a mean error of 47% of the mean difference. The measurements have errors too, and those of different laboratories sometimes differ severalfold. On the 67 that all three have, the median errors are 25% in r²SCAN+rVV10, 26% in PBEsol and 19% in RPBE.", "Against 26 measured adsorption energies of metal atoms, nearly all on metals, r²SCAN+rVV10's median error is 26% (0.53 eV; always guessing the measured median gives 15%), and it binds too strongly in 21. That misses our mark of 10%.", "A harder search from other starts, begun on another potential, was made for 24 random cases of this sort. It changed none of 31 barriers by over 0.03 eV, and 2 more had a value in only one of the searches. Rearranged structures are only met by chance, and it met one over 0.1 eV below the usual search's lowest in 1 of those cases. In one its lowest site was 1.6 eV (20%) higher.", "In 15 random cases on flat metals, two more layers with a finer k-mesh and more vacuum changed barriers by a mean of 0.01 eV (2% of their mean size) and at most 0.03 eV, and adsorption energies by a mean of 0.04 eV (1% or less of their mean size) and at most 0.14 eV. In 1 case the larger cell gave no barrier. In one more the two cells' lowest sites were unlike structures, 2.8 eV apart.", "In 11 random cases on flat metals, a wider cell changed barriers by a mean of 0.01 eV (3% of their mean size) and at most 0.07 eV, and adsorption energies by a mean of 0.04 eV (1% of their mean size) and at most 0.11 eV. In one more the two cells' lowest sites were unlike structures, 1.1 eV apart."], "meanings": "An adsorption energy is from the clean slab and the free atom, and is negative where the atom binds. A barrier for hopping is the highest saddle on the lowest route that was found from the adatom's lowest site to a copy of it, less that site's energy. A structure counts as rearranged, and not as a site, if an atom of the slab has left its place, or if the adatom lies over 2 Å below where it would touch the slab from above (by covalent radii).", "energies_eV": {"barrier for hopping, in the easiest direction": {"r²SCAN+rVV10": 0.898, "PBEsol": 0.794, "RPBE": 0.758}, "adsorption energy": {"r²SCAN+rVV10": -7.482, "PBEsol": -7.794, "RPBE": -6.947}}, "agreement_between_methods": ["The barrier for hopping spans 0.140 eV among these 3 methods, or 17% of their mean size.", "The adsorption energy spans 0.847 eV among these 3 methods, or 11% of their mean size.", "They agree on the sign of each energy that more than one of them gives."], "rates_per_second": {"about": "At 25, 100, 250 and 400 °C, for crossing one copy of that saddle from the site that its barrier counts from, by transition-state theory with no tunnelling or recrossing. Every method takes r²SCAN+rVV10's prefactors, which treat the adatom alone, on a held slab, as a quantum harmonic oscillator. The prefactors haven't been checked against measurements, and an error of 0.1 eV in a barrier changes a rate 49-fold at 25 °C and 5.6-fold at 400 °C.", "hopping, in the easiest direction": {"prefactor": "1.7e13, 1.7e13, 1.6e13, 1.6e13 (from vibrations of 8.2, 13.9 and 13.9 THz at the site, and 5.9 and 17.5 THz across the saddle)", "r²SCAN+rVV10": "1.2e-2, 1.2e1, 3.6e4, 3.0e6", "PBEsol": "6.6e-1, 3.2e2, 3.6e5, 1.8e7", "RPBE": "2.7e0, 9.7e2, 8.0e5, 3.3e7", "fastest_over_slowest": "2.3e2, 78, 22, 11"}}, "routes_in_r²SCAN+rVV10": {"barrier for hopping, in the easiest direction": "Routes of this height span the whole plane. On the corrected potential one of them has 2 moves, of 2.1 and 2.1 Å, and advances by (1.6, -2.8) Å."}, "sites_and_saddles_in_r²SCAN+rVV10": {"lowest site": {"place": "an hcp hollow (above an atom of the second layer)", "nearest_neighbours_A": "3 Mg at 1.94, 1 Mg at 2.08", "height_over_the_clean_slab's_outermost_atom_A": -0.34, "most_displaced_atom_of_the_slab": "Mg, by 0.23 Å", "adatom's_Hirshfeld_moment_muB": 0.0, "change_in_the_work_function_eV": -0.08, "atoms_around_the_adatom_A": "O 0.00 0.00 0.00; Mg -1.66 -0.96 0.29; Mg 0.00 1.92 0.29; Mg 1.66 -0.96 0.29; Mg 0.00 0.00 -2.08; Mg 3.24 1.87 0.27; Mg -3.25 1.87 0.27; Mg 0.00 -3.75 0.27; Mg 3.19 0.01 -2.33; Mg 1.60 2.76 -2.33; Mg 1.59 -2.77 -2.33; Mg -1.60 2.76 -2.33; Mg -3.20 0.01 -2.33; Mg -1.59 -2.77 -2.33"}, "saddle of the hop": {"energy_over_the_lowest_site_eV": 0.898, "place": "a bridge", "nearest_neighbours_A": "2 Mg at 1.91, 1 Mg at 2.09", "height_over_the_clean_slab's_outermost_atom_A": 0.34, "most_displaced_atom_of_the_slab": "Mg, by 0.64 Å", "adatom's_Hirshfeld_moment_muB": 0.0, "change_in_the_work_function_eV": -0.06, "adatom's_rough_share_of_the_motion_along_the_path": 0.56, "atoms_around_the_adatom_A": "O 0.00 0.00 0.00; Mg 0.83 -1.69 -0.31; Mg -1.05 1.56 -0.31; Mg 1.79 1.04 -0.31; Mg -2.20 -1.27 -0.31; Mg -0.76 -0.44 -3.00; Mg 2.38 -0.51 -3.02; Mg 0.75 2.32 -3.02"}, "other site 1": {"energy_over_the_lowest_site_eV": 0.475, "place": "an fcc hollow (above no atom of the second layer)", "nearest_neighbours_A": "3 Mg at 1.90", "height_over_the_clean_slab's_outermost_atom_A": 0.76, "most_displaced_atom_of_the_slab": "Mg, by 0.16 Å", "adatom's_Hirshfeld_moment_muB": 0.0, "change_in_the_work_function_eV": 0.01, "atoms_around_the_adatom_A": "O 0.00 0.00 0.00; Mg 1.56 0.90 -0.61; Mg 0.00 -1.80 -0.61; Mg -1.56 0.90 -0.61; Mg 0.00 3.77 -0.86; Mg 3.26 -1.88 -0.86; Mg -3.26 -1.88 -0.86; Mg 0.00 1.84 -3.41; Mg -1.60 -0.92 -3.40; Mg 1.59 -0.92 -3.41"}}, "clean_surface": {"work_function_eV": {"r²SCAN+rVV10": 3.96, "PBEsol": 3.86, "RPBE": 3.73}}, "free_atom": {"moment_muB": {"r²SCAN+rVV10": 2.0, "PBEsol": 2.0, "RPBE": 2.0}}, "run_times": ["r²SCAN+rVV10 relaxation of a bulk metal in the DFT code (2 atoms): 15 s on 8 vCPUs (AMD EPYC).", "r²SCAN+rVV10 relaxation of a clean slab (64 atoms): 142 s on 16 vCPUs (AMD EPYC).", "search for sites and paths on the learned potential PET-MAD-S v1.6.0 (65 atoms): 102 s on 8 vCPUs (AMD EPYC).", "r²SCAN+rVV10 single points that steer the search in the DFT code, 2 runs (65 atoms): 9 to 16 s each on one H100.", "search for sites and paths on the learned potential PET-MAD-S v1.6.0, corrected to the DFT points so far, 2 runs (65 atoms): 112 to 153 s each on 8 vCPUs (AMD EPYC, Intel Xeon).", "r²SCAN+rVV10 points that settle a minimum, and its search for lower states, in the DFT code, 2 runs (65 atoms): 27 s each on one H100.", "r²SCAN+rVV10 points that settle a saddle, and its search for lower states, in the DFT code (65 atoms): 35 s on one H100.", "r²SCAN+rVV10 single point of a clean slab, with the search for lower states, in the DFT code (64 atoms): 24 s on one H100.", "r²SCAN+rVV10 states of a free atom in the DFT code (1 atoms): 51 s on 8 vCPUs (AMD EPYC).", "r²SCAN+rVV10 single points for the adatom's vibrations in the DFT code, 2 runs (65 atoms): 18 to 22 s each on one H100.", "PBEsol relaxation of a bulk metal in the DFT code (2 atoms): 7 s on 8 vCPUs (AMD EPYC).", "PBEsol relaxation of a clean slab, 2 runs (64 atoms): 26 to 138 s each on 16 vCPUs (AMD EPYC, Intel Xeon).", "PBEsol single point of a clean slab, with the search for lower states, in the DFT code (64 atoms): 16 s on one H100.", "PBEsol states of a free atom in the DFT code (1 atoms): 16 s on 8 vCPUs (AMD EPYC).", "PBEsol points that settle a minimum, and its search for lower states, in the DFT code (65 atoms): 36 s on one H100.", "PBEsol points that settle a saddle, and its search for lower states, in the DFT code (65 atoms): 25 s on one H100.", "RPBE relaxation of a bulk metal in the DFT code (2 atoms): 7 s on 8 vCPUs (AMD EPYC).", "RPBE relaxation of a clean slab, 2 runs (64 atoms): 17 to 274 s each on 16 vCPUs (AMD EPYC, Intel Xeon).", "RPBE single point of a clean slab, with the search for lower states, in the DFT code (64 atoms): 19 s on one H100.", "RPBE states of a free atom in the DFT code (1 atoms): 16 s on 8 vCPUs (AMD EPYC).", "RPBE points that settle a minimum, and its search for lower states, in the DFT code (65 atoms): 32 s on one H100.", "RPBE points that settle a saddle, and its search for lower states, in the DFT code (65 atoms): 46 s on one H100."]}